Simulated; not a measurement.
{"formula": "Ir3InGa2", "space_group": "P4/mmm", "property": "Mössbauer parameters", "of": {"nucleus": "193Ir"}, "method": {"name": "r²SCAN", "program": "dft", "known_error": "These runs use's own PAW data, which differ from the ground state's."}, "notes": ["Spin–orbit coupling is left out, which can move the gradients at and beside Ir and In. In our tests it moved some heavy elements' by next to nothing, and Bi's in Bi₂Se₃ by over half."], "caution": "Some of these results are doubtful; see the notes after them.", "values": {"sites": {"Ir1": {"isomer_shift_mm_per_s": -1.23, "quadrupole_splitting_mm_per_s": 0.52, "Vzz_1e21_V_per_m2": 3.36, "asymmetry": 0, "Vzz_axis": "along c"}, "Ir2": {"isomer_shift_mm_per_s": -1.23, "quadrupole_splitting_mm_per_s": 1.25, "Vzz_1e21_V_per_m2": 8.13, "asymmetry": 0, "Vzz_axis": "along c"}}, "mean_isomer_shift_mm_per_s": -1.23}, "structure": {"cell": {"a": 2.988, "c": 9.964}, "sites": [["Ir", "1a", 0, 0, 0], ["Ir", "2g", 0, 0, 0.3059], ["In", "1d", 0.5, 0.5, 0.5], ["Ga", "2h", 0.5, 0.5, 0.1582]], "relaxed_in": "r²SCAN", "starting_structure": "a calculated one from the Alexandria database"}, "ground_state": {"method": "r²SCAN", "program": "dft", "energy_above_hull_meV_per_atom": 14, "magnetic_order": "none"}, "notes_on_the_results": {"notes": ["The parameters are for atoms at rest. Velocities are for the γ ray of 73 keV. The splitting has the sign of eQVzz, for the ground level's tabulated quadrupole moment Q of +751 mb (Stone, IAEA, INDC(NDS)-0833, 2021). A site's number counts its element's sites in the structure's order.", "At Ir1, a coarser mesh of k-points changes the quadrupole splitting by 0.08 mm/s.", "At Ir2, a coarser mesh of k-points changes the quadrupole splitting by 0.08 mm/s.", "By Löwdin's projections in the DFT code, Ir1's d orbitals hold 8.15 electrons, and dxy + dx²−y² − (dxz + dyz)/2 − dz² is −0.04, with z along the axis of Vzz; Ir2's d orbitals hold 8.19 electrons, and dxy + dx²−y² − (dxz + dyz)/2 − dz² is −0.08, with z along the axis of Vzz. These counts move charge from anions to cations, so they compare only between sites with like neighbours, and to about 0.03 electron. A positive imbalance makes Vzz more positive, but uneven p orbitals, which aren't counted, often outweigh it.", "The isomer shift is against Ir metal, from the density at the nucleus by a straight line that is fitted to the measured shifts of 7 sites. So few sites make the known error itself unsure, and five of them are complex ions, which we calculated in salts of our own choice."]}, "run_times": {"this_property": ["r²SCAN single point with electric field gradients (6 atoms, 4,332 k-points): 44 s on 4 vCPUs (Intel Xeon).", "r²SCAN single point with electric field gradients on a coarser k-mesh as a check (6 atoms, 2,048 k-points): 26 s on 4 vCPUs (Intel Xeon).", "r²SCAN single point (6 atoms, 972 k-points): 14 s on 4 vCPUs (AMD EPYC).", "Together these used 5.6 vCPU-minutes."]}}